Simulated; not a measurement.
{"formula": "Li2SrNb2O7", "space_group": "Cmcm", "property": "spin–orbit splittings at the band edges", "method": {"name": "r²SCAN with spin–orbit coupling", "program": "dft", "known_error": "In our tests on 11 semiconductors with no atom heavier than tellurium, r²SCAN's split-off energies were typically 5% under the measured ones (in Carrier and Wei, arXiv:cond-mat/0403409), while its gaps are usually too narrow, and its spin splittings have had only one test against measurement (Sakano et al., arXiv:1205.3005)."}, "notes": ["The bands, and so the gap, were made self-consistent with spin–orbit coupling, with no atom moved.", "The crystal has an inversion, which with time reversal keeps every level twofold, so no band's spins are split.", "Coordinates of k are in the reciprocal axes of the conventional cell.", "The remaining notes are on the crystal's structure and ground state.", "The gap in r²SCAN is typically 20 to 30% too narrow, by our tests."], "values": {"r²SCAN_gap_without_the_coupling_eV": 2.24, "r²SCAN_gap_with_the_coupling_eV": 2.24, "valence_top_at": "zone-boundary point k = (1, 0, 0)", "conduction_bottom_at": "Γ", "valence_spin_splitting_meV": 0, "valence_spin_splitting_coefficient_α_eV_Å": 0, "conduction_spin_splitting_meV": 0, "conduction_spin_splitting_coefficient_α_eV_Å": 0}, "structure": {"cell": {"a": 17.985, "b": 5.601, "c": 5.588}, "sites": [["Li", "8e", 0.2383, 0, 0], ["Sr", "4c", 0, 0.2445, 0.25], ["Nb", "8g", 0.1161, 0.7457, 0.25], ["O", "4c", 0, 0.7951, 0.25], ["O", "8e", 0.1168, 0, 0], ["O", "8e", 0.4046, 0, 0], ["O", "8g", 0.219, 0.7184, 0.25]], "relaxed_in": "r²SCAN", "starting_structure": "a measured one from the Crystallography Open Database"}, "ground_state": {"method": "r²SCAN", "program": "dft", "energy_above_hull_meV_per_atom": 6, "magnetic_order": "none"}, "notes_on_the_results": {"notes": ["Without the coupling, neither edge is a threefold level that lies clear of the other bands, so no split-off energy is given."]}, "run_times": {"this_property": ["r²SCAN+SOC single point with band energies (24 atoms, 36 k-points, with a search for the band edges over many further k-points): 17 s on 16 vCPUs (AMD EPYC)."]}}